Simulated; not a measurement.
{"formula": "C9H9ClO3", "space_group": "P2_1", "property": "orbital make-up of the electronic states", "method": {"name": "r²SCAN+rVV10, with Löwdin's projections of the states", "program": "our DFT code", "known_error": "In our tests on 61 crystals, our DFT code and VASP agreed within 0.05 eV on a centre and 1 point on a share nine times in ten, but another choice of orbitals often changes a share by 10 to 60% of itself, and typically moves a centre by 0.1 eV, or by 0.3 for an early metal's d and 0.7 for a metal's p."}, "notes": ["Our DFT code projects the states on free atoms' orbitals, made orthogonal by Löwdin's method, and our own script averages over energy, so counts and shares are approximate.", "A shell's centre is the mean energy of the middle 80% of its filled states, over all its element's atoms, and its marks are the means around their 10% and 90% points. Its count includes its share of the bonds, so a formally empty shell has one too.", "Energies are from the valence-band top, and states are counted down to −12 eV. A shell may have gaps between its marks, so its centre is a mean and needn't be a level. Weight in a distant band can pull a mark far out, and the centre too.", "The shares of the highest filled and the lowest empty state are means over any states that are degenerate with them. Those within 0.3 eV can differ, since a flatter band nearby can outweigh that state.", "The rest of the states lies in shells that aren't named, such as most elements' outer s, or in no orbital, as between the atoms.", "The remaining notes are on the crystal's structure and ground state.", "In a crystal of molecules, the gap in r²SCAN+rVV10 was typically 35 to 45% narrower than by G₀W₀ in our tests."], "caution": "Some of these results are doubtful; see the notes after them.", "structure": {"cell": {"a": 6.169, "b": 6.873, "c": 10.479, "beta": 104.33}, "sites": [["C", "2a", 0.009, 0, 0.0097], ["C", "2a", 0.0218, 0.0444, 0.882], ["C", "2a", 0.0867, 0.4278, 0.4135], ["C", "2a", 0.179, 0.5878, 0.3418], ["C", "2a", 0.195, 0.0194, 0.114], ["C", "2a", 0.2249, 0.1007, 0.858], ["C", "2a", 0.3956, 0.0817, 0.09], ["C", "2a", 0.4128, 0.1204, 0.9631], ["C", "2a", 0.4216, 0.6256, 0.4129], ["H", "2a", 0.0682, 0.1526, 0.432], ["H", "2a", 0.0793, 0.7188, 0.3439], ["H", "2a", 0.1489, 0.452, 0.9739], ["H", "2a", 0.1836, 0.99, 0.2135], ["H", "2a", 0.242, 0.1325, 0.7598], ["H", "2a", 0.4369, 0.6557, 0.5168], ["H", "2a", 0.43, 0.667, 0.0551], ["H", "2a", 0.4826, 0.7514, 0.3683], ["H", "2a", 0.4763, 0.999, 0.5961], ["O", "2a", -0.0057, 0.461, 0.5026], ["O", "2a", 0.1242, 0.2525, 0.3771], ["O", "2a", 0.1766, 0.5335, 0.2112], ["Cl", "2a", 0.3705, 0.6066, 0.7781]], "relaxed_in": "r²SCAN+rVV10", "starting_structure": "a measured one from the Crystallography Open Database"}, "values": {"filled_shells": {"C 2p": {"electrons_per_atom": 2.6, "centre_eV": -5.42, "lower_mark_eV": -9.6, "upper_mark_eV": -1.5}, "H 1s": {"electrons_per_atom": 0.6, "centre_eV": -6.01, "lower_mark_eV": -10.3, "upper_mark_eV": -3.6}, "O 2p": {"electrons_per_atom": 4.4, "centre_eV": -5.14, "lower_mark_eV": -9.4, "upper_mark_eV": -2.3}, "Cl 3p": {"electrons_per_atom": 5.1, "centre_eV": -3.48, "lower_mark_eV": -6.8, "upper_mark_eV": -1.9}}, "shares_within_0.3_eV_of_the_valence_band_top_percent": {"C 2p": 65, "O 2p": 20, "Cl 3p": 14, "H 1s": 1, "the rest": 2}, "shares_within_0.3_eV_of_the_conduction_band_bottom_percent": {"C 2p": 61, "O 2p": 26, "H 1s": 4, "Cl 3p": 1, "the rest": 9}, "shares_of_the_highest_filled_state_percent": {"C 2p": 65, "O 2p": 21, "Cl 3p": 11, "H 1s": 1, "the rest": 2}, "shares_of_the_lowest_empty_state_percent": {"C 2p": 57, "O 2p": 29, "H 1s": 3, "Cl 3p": 1, "the rest": 10}}, "ground_state": {"method": "r²SCAN+rVV10", "program": "our DFT code", "energy_above_hull_meV_per_atom": 217, "magnetic_order": "none"}, "notes_on_the_results": {"notes": ["What a shell has below the lowest energy that is counted, as in the 2s bands of N, O and F, is left out, so its count can be short. That limit may run through a band here, so the marks and centres of H 1s may depend on it."]}, "run_times": {"this_property": ["Our DFT code, r²SCAN+rVV10 single point with density of states (44 atoms, 60 k-points, 480-point k-mesh for the density of states): 2.0 min on 16 vCPUs (AMD EPYC)."]}}